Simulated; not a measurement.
{"film": "amorphous In–Si oxide (In:Si = 5:1)", "defect": "one H in an oxygen vacancy", "series": "Single H atoms in oxygen vacancies in amorphous In–Si oxide (In:Si = 5:1), from site to site", "method": "Plane-wave PAW DFT in our DFT code, at the one k-point (¼, ¼, ¼) and at the film's own fixed lattice. r²SCAN found the structures, with the middle of a smooth cutoff at 330 eV in the searches and then at 540 eV. HSE06, DD-PBE0 and HISS are single points at those structures, at 510 eV. DD-PBE0 has 1/ε∞ = 0.274 of exact exchange, by the film's calculated ε∞, and HISS is a double range-separated hybrid. An even number of electrons was relaxed without spin, and then tested for a lower magnetic state in r²SCAN, but in the hybrids only at saddles with a narrow gap. \"HSE06, relaxed\" is no single point, but has each structure converged again in HSE06. At each charge DFT relaxed starting structures about the site, and for a full shell that stayed there a learned potential proposed more. The lowest form at the site was taken, which needn't be the lowest in the cell. Where hops were searched, it then settled, step by step, into any lower minimum that it reaches with its electrons kept, either over less than 0.2 eV or, if that minimum is no hop away, by a way no higher than its lowest hop. Values are for the settled form unless they say otherwise. Only forms with the H on metal were searched, and a hydroxyl beside trapped electrons may lie lower, as one did by 1.1 eV in r²SCAN in a cell of amorphous SnO₂. Further electrons count as the defect's if a metal within 4.2 Å of the H has a good share of them, so their trap may be a new bond beside it. Some starts at −1 moved metals, an O or the H by 1 to 3 Å to make room for one, and how fast such a form arises is unknown. The learned potential followed up only the first round of those starts, and only where that gave a new or lower form. A formation energy has the Fermi level at the conduction edge, counts O from ½O₂ and H from ½H₂ at rest, and has Kumagai and Oba's correction for a charge's images. A level (q/q′) is the Fermi level at which those charges tie. Levels are counted from the same method's conduction edge in the perfect cell, with its atoms at rest, so a negative one is in the gap and a positive one in the band. That edge is at Γ, from a 2×2×2 mesh. Electrons that spread over more than a quarter of the atoms are the band's, and give no value. Atoms' shares and charges, lengths and harmonic wavenumbers are r²SCAN's. A free energy adds the ideal gas and three modes for each atom that comes or goes, and no other change in the film's vibrations or edges. To see whether the glass itself had relaxed, each full shell's form was undone, with any missing O put back in the best of up to 25 holes. A form one hop away wasn't, and may include such a gain. It's the end of one of the lowest few hops, and others may end lower. A metal counts as bonded to O and to H within 2.65 and 2.45 Å for In and 2.15 and 1.95 Å for Si. A bond to O is broken or made if it passes that by 0.15 Å on both sides. Coordinates are in Å from the O, the vacant site, the H or the middle of two H.", "film's_making": "The film is modelled by 6 cubic and periodic cells of 155 atoms, with no surface and no hydrogen of their own. They're fully oxidised (In at +3, Si at +4), so no cation dopes them, and they have no carriers. A learned potential cooled each from a melt, at 30 K/ps from 1,900 to 700 K, at no pressure. Its cations began mixed at random, and cells so small can't show whether they would separate. r²SCAN relaxed the cells to zero pressure, though a cube keeps a shear stress, mostly of 1 to 2 GPa, and aged them: it put a vacancy (neutral, and +2) or a proton at each O, or a hydride beside each metal atom, relaxed, undid that and relaxed again, and kept forms that were over 0.04 eV lower with no O–O or metal–metal bond. A wider search can still find lower ones. A sputtered or ALD film isn't made so, and its structure may differ.", "known_errors": "A random sample of defects was repeated, across some tens of amorphous oxides of In or Sn with various other cations. At the same structures, 34 r²SCAN levels differed in VASP by 0.03 eV, and 70 formation energies by 0.05 (root mean squares; 2 and 4% of the gap). From each method's conduction edge, 136 levels lay on average 0.53 eV higher in r²SCAN than in the RPA with G₀W₀'s edge, and 0.38 higher in HSE06 (20 and 14% of G₀W₀'s gap). DD-PBE0's and HISS's differed from the RPA's by 2 and 4% of it (root mean squares), though their gaps are 19 and 23% wider. None of those was a one-electron level, or that of a hydroxyl's own search. The following tests are of the same methods in amorphous In–Ga–Zn oxides, and not in this film. At 34 sites r²SCAN's search was repeated with twice the effort and another seed. Of their 60 forms, 49 kept their energy within 0.05 eV. Seven came out lower, by up to 0.4 eV (about 30% of r²SCAN's gap), and four higher, by up to 0.75. Forms in five compositions were relaxed again in cells eight times as large, in r²SCAN at the lower cutoff and with no new search. Some bare vacancies then gave their electrons to the band, and fell by 0.4 to 1.5 eV (30% of r²SCAN's gap or more), so the small cell can hold forms that a film wouldn't. They were all three neutral ones whose filled level lay within 0.3 eV of the conduction edge, three of 13 from there to 0.7, and seven of nine at +1 within 0.6, but none of 13 deeper forms. With electrons kept at the defect, 39 levels moved by 0.05 eV (root mean square; 4% of that gap), and 81 formation energies by 0.06, but 20 others, in which more than five atoms move over 0.5 Å, by 0.18 (15%). Those tests were made before starts that rearrange the film were added at −1. With about twice the starts, that form's energy then stayed within 0.05 eV at 11 of 16 sites, fell at two, by up to 0.7 eV (about half of r²SCAN's gap), and rose at three, by up to 0.5. In cells eight times as large, 20 forms with two electrons trapped beside one H were relaxed again too. Five of the nine whose filled level lay over r²SCAN's conduction edge or within 0.3 eV of it gave them to the band, but none of 11 deeper ones. With their electrons kept, their levels moved by 0.05 eV (root mean square; 3% of r²SCAN's gap).", "lab_check": "Nothing that this method gives for defects in this film has been checked against measurements. Against six measured amorphous oxides with Sn or Mg, HSE06's gaps were on average 31% too narrow, and HISS's and DD-PBE0's 12 and 15% off (root mean squares). What follows is of the same method in oxides of In, Ga and Zn alone. We found no measured thermodynamic level or formation energy of this defect in an amorphous film, so those and their trends with composition are unchecked. In crystalline ZnO, r²SCAN makes H on an O site a shallow donor, as is observed. Five of hydrogen's harmonic wavenumbers in crystalline ZnO and In₂O₃ were 5.3% from measured ones in r²SCAN (root mean square, with the stretches' anharmonicity taken out), which just misses our bar of 5%. This defect's two were 8% low and 5% high. HSE06's gap of amorphous InGaZnO₄ is 21% under measured ones, and DD-PBE0's and HISS's are 8 to 9% over.", "cell": {"atoms": "In50 Si10 O95", "side_Å": 12.83, "film's_density_g/cm³": 6.14}, "site": "cell 3, site 82 (In2Si), an O that was chosen at random, apart from its cell's others", "that_O_in_the_perfect_film": {"its_metals_(and_how_many_O_each_has)": "Si at 1.63 Å (4 O), In at 2.15 Å (5 O), In at 2.44 Å (6 O)", "Bader_charge_e": -1.54, "electron's_potential_energy_over_the_mean_at_O_eV": -0.04, "atoms_within_3.5_Å_xyz": "O 0.00 0.00 0.00; Si 1.37 0.13 0.89; In -2.00 -0.52 0.58; In -0.41 0.20 -2.39; O 1.90 -1.45 0.96; O 2.51 1.09 0.26; O -2.23 -0.41 -1.56; O 1.13 0.64 2.43; O 1.48 0.85 -2.39; O -0.24 3.00 -0.34; O 0.25 -2.03 -2.39; O -1.57 -1.11 2.48; In 1.65 -2.57 -0.88; In 1.65 2.63 -1.25; O -3.05 1.32 0.55"}, "cell's_gap_eV": {"r²SCAN": 1.38, "HSE06": 2.37, "DD-PBE0": 3.3, "HISS": 3.31, "HSE06, relaxed": 2.46}, "calculated_static_permittivity_in_the_correction": 13.7, "charges": [{"charge": "+1", "starting_structures": "27", "hydrogen_is": "H on metal", "hydrogen": [{"nearest_O_Å": 2.546, "its_metals": "In at 1.88 Å (5 O), In at 2.06 Å (5 O)", "Bader_charge_e": -0.45}], "from_the_chosen_site_Å": 2.83, "film's_change": {"furthest_move": "O by 1.00 Å", "move_over_0.5_Å": "4 O, 1 Si and 2 In", "bonds_broken": "3 In–O", "bonds_made": "5 In–O and 1 Si–O"}, "atoms_within_3.5_Å_xyz": "H 0.00 0.00 0.00; In 1.06 -0.76 1.35; In -0.78 -1.40 -1.30; O -1.84 0.40 -1.71; O 0.22 -2.56 0.15; O 2.71 0.03 0.17; O -1.81 1.59 1.64; O -2.65 -1.56 -0.01; In -2.64 1.57 -0.29; O -0.36 -1.32 2.84; O 1.71 0.93 2.53; O -0.82 3.21 -0.33; In 1.23 3.11 -0.84; O 1.23 2.01 -2.53; In -1.60 -2.71 1.51", "H's_wavenumbers_cm⁻¹": [1366, 922, 536], "formation_energy_eV": {"r²SCAN": 3.05, "HSE06": 3.09, "DD-PBE0": 3.51, "HISS": 3.76, "HSE06, relaxed": 3.15}, "of_which_the_images'_correction_in_r²SCAN_eV": 0.05, "to_add_for_a_free_energy_eV": {"note": "Those two gases can't be in equilibrium together. In H₂, water sets a far lower potential for O, which wasn't calculated."}}, {"charge": "0", "starting_structures": "11, of which 7 gave electrons to the conduction band", "hydrogen_is": "H on metal", "hydrogen": [{"nearest_O_Å": 2.467, "its_metals": "Si at 1.48 Å (3 O)", "Bader_charge_e": -0.73}], "trapped_electrons": {"of_the_highest_filled_level": "In with 4 O has 21% (and gains 0.31 e), In with 5 O has 14% (and gains 0.24 e)", "closest_of_those_metals": "In–In at 3.54 Å, against 3.65 in the perfect film"}, "from_the_chosen_site_Å": 0.77, "film's_change": {"furthest_move": "O by 1.98 Å", "move_over_0.5_Å": "3 O and 1 In", "bonds_broken": "3 In–O", "bonds_made": "4 In–O"}, "trapped_electrons'_Kohn–Sham_level_eV": {"r²SCAN": -0.16, "HSE06": -0.57, "DD-PBE0": -1.36, "HISS": -1.0, "HSE06, relaxed": -0.63}, "formation_energy_eV": {"r²SCAN": 4.84, "HSE06": 4.87, "DD-PBE0": 4.95, "HISS": 5.44, "HSE06, relaxed": 4.87}}, {"charge": "−1", "starting_structures": "87, of which 40 gave electrons to the conduction band, 5 trapped their charge elsewhere in the film and 5 went to another place or bonding", "hydrogen_is": "H on metal", "hydrogen": [{"nearest_O_Å": 2.451, "its_metals": "Si at 1.48 Å (3 O)", "Bader_charge_e": -0.73}], "trapped_electrons": {"of_the_highest_filled_level": "In with 4 O has 20% (and gains 0.52 e), In with 5 O has 18% (and gains 0.52 e)", "closest_of_those_metals": "In–In at 3.04 Å, against 3.65 in the perfect film"}, "from_the_chosen_site_Å": 0.84, "film's_change": {"furthest_move": "O by 2.07 Å", "move_over_0.5_Å": "3 O and 1 In", "bonds_broken": "3 In–O", "bonds_made": "4 In–O"}, "atoms_within_3.5_Å_xyz": "H 0.00 0.00 0.00; Si 1.27 -0.47 0.60; O -0.58 2.28 -0.70; O 1.26 -2.10 0.41; O 2.47 0.37 -0.05; O -1.90 0.24 1.66; O 1.21 -0.23 2.23; In -2.31 -1.48 0.48; In 1.33 1.91 -1.57; O 1.12 0.04 -2.58; O -2.32 -1.12 -1.58; In -0.78 -0.52 -2.90; In -0.77 -0.61 3.23; In -0.58 3.20 1.08", "H's_wavenumbers_cm⁻¹": [2183, 915, 822], "trapped_electrons'_Kohn–Sham_level_eV": {"r²SCAN": -0.26, "HSE06": -0.75, "DD-PBE0": -1.56, "HISS": -1.17, "HSE06, relaxed": -0.95}, "formation_energy_eV": {"r²SCAN": 4.96, "HSE06": 4.74, "DD-PBE0": 4.42, "HISS": 4.97, "HSE06, relaxed": 4.67}, "of_which_the_images'_correction_in_r²SCAN_eV": 0.1, "to_add_for_a_free_energy_eV": {"for its H, against 0.05 bar of H₂": {"100 °C": 0.36}, "note": "Those two gases can't be in equilibrium together. In H₂, water sets a far lower potential for O, which wasn't calculated."}}], "level_(+1/−1)_from_the_conduction_edge_eV": {"r²SCAN": 0.95, "HSE06": 0.82, "DD-PBE0": 0.45, "HISS": 0.6, "HSE06, relaxed": 0.76}, "stable_charge_at_the_conduction_edge,_before_any_hop": {"r²SCAN": "+1", "HSE06": "+1", "DD-PBE0": "+1", "HISS": "+1", "HSE06, relaxed": "+1"}, "those_methods_agree_on_it": true, "formation_energy_of_this_site's_vacancy_with_no_H,_before_any_settling_elsewhere,_by_charge_eV": {"+2": {"r²SCAN": 2.17, "HSE06": 2.3, "DD-PBE0": 3.13, "HISS": 3.31, "HSE06, relaxed": 2.36}, "0": {"r²SCAN": 4.77, "HSE06": 4.55, "DD-PBE0": 4.61, "HISS": 5.04, "HSE06, relaxed": 4.57}}, "energy_of_filling_it_from_H₂,_for_each_H,_with_electrons_at_the_conduction_edge_eV": {"from charge 0 to +1": {"r²SCAN": -1.72, "HSE06": -1.46, "DD-PBE0": -1.1, "HISS": -1.28, "HSE06, relaxed": -1.42}, "from charge +2 to +1": {"r²SCAN": 0.87, "HSE06": 0.79, "DD-PBE0": 0.39, "HISS": 0.45, "HSE06, relaxed": 0.79}}, "repeats": [{"method": "Exact exchange with RPA correlation in our DFT code, on r²SCAN's orbitals, with a screening cutoff of 200 eV and at the same k-point and structures. The program warns of so coarse a mesh, but in one InGaZnO₄ cell a 2×2×2 one moved a level and two barriers by under 0.01 eV (about 1% of a barrier). The gap and the edge are G₀W₀'s, on r²SCAN, with a 2×2×2 mesh and a screening cutoff of 100 eV, and the images' correction is r²SCAN's.", "cell's_gap_eV": 2.63, "level_(+1/−1)_from_the_conduction_edge_eV": 0.39}], "notes": ["At charge 0, in r²SCAN and HSE06, the highest filled level lies over the conduction edge or within 0.6 eV of it, so in a larger cell the band may take its electrons.", "At charge −1, in r²SCAN, the highest filled level lies over the conduction edge or within 0.3 eV of it, so in a larger cell the band may take its electrons.", "At charge −1, a start whose charge was trapped further off, and so doesn't count as this defect's, lay 1.1 eV lower in the search.", "At charge −1, the film doesn't go back once the defect is undone, but in r²SCAN stays 0.16 eV over where it began."], "note_on_the_runs": "A run of rough relaxations has up to four, with the time of all and the steps of the longest.", "run_times": ["rough r²SCAN relaxations of a search, in our DFT code, 69 runs (155 atoms): 64 to 1,378 s each on 4 vCPUs (AMD EPYC, AMD EPYC 9755, Intel Xeon).", "relaxations with a learned potential, and not DFT, 2 runs (155 atoms): 6 to 7 s each on one shared H100.", "r²SCAN relaxation and single point, in our DFT code, 7 runs (155 atoms): 130 to 593 s each on 8 vCPUs (AMD EPYC, AMD EPYC 9755, Intel Xeon).", "single points in HSE06, DD-PBE0, HISS, with the search for lower states, in our DFT code, 3 runs (155 atoms): 775 to 3,491 s each on 16 vCPUs (AMD EPYC).", "HSE06 relaxation and single point, in our DFT code, 3 runs (155 atoms): 420 to 1,954 s each on 16 vCPUs (AMD EPYC, Intel Xeon).", "r²SCAN force constants by finite differences, in our DFT code, 3 runs (155 atoms): 127 to 350 s each on 8 vCPUs (AMD EPYC, AMD EPYC 9755, Intel Xeon).", "single points in HSE06, DD-PBE0, HISS, with the search for lower states, in our DFT code, 3 runs (155 atoms): 38 to 136 s each on one H100.", "HSE06 relaxation and single point, in our DFT code, 3 runs (155 atoms): 23 to 61 s each on one H100.", "the molecule O₂ in each method, in our DFT code (2 atoms): 195 s on 8 vCPUs (AMD EPYC).", "the molecule H₂ in each method, in our DFT code (2 atoms): 158 s on 8 vCPUs (AMD EPYC).", "single point with r²SCAN, then GW, in our DFT code (155 atoms): 35 s on one H100.", "single point with r²SCAN, then the RPA, in our DFT code, 2 runs (155 atoms): 91 to 95 s each on one H100.", "single points in r²SCAN, HSE06, DD-PBE0, HISS, with the search for lower states, in our DFT code (155 atoms): 2,257 s on 32 vCPUs (AMD EPYC).", "single points in HSE06, with the search for lower states, in our DFT code (155 atoms): 869 s on 32 vCPUs (AMD EPYC)."]}